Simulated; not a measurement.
{"formula": "Cu4HfTe4", "space_group": "I-42m", "property": "Bader charges", "method": {"name": "r²SCAN+rVV10, with Bader's analysis of the density", "program": "our DFT code", "known_error": "In our tests on over 100 crystals, our DFT code's and VASP's mean charges of an element differed by 0.01 e in the median, and by about 0.3 e at most, in perchlorates, where our DFT code's match a calculation with all the electrons."}, "notes": ["Sites are numbered by element in the order of the structure's list, and are given only where an element's atoms differ by 0.05 e or more.", "A Bader charge is not an oxidation state: in a salt it's usually smaller, and in an alloy it also counts how the atoms share the space.", "Our own script averages the atoms' charges, and gives any maximum of the density on a bond between two like atoms of a non-metal or metalloid to those atoms.", "The values leave out spin–orbit coupling.", "The remaining notes are on the crystal's structure and ground state.", "r²SCAN+rVV10 puts Cu's and Ag's filled d levels too high, so such a compound's gap is typically 0.6 to 1.1 eV too narrow, and can close."], "values": {"mean_charges_e": {"Cu": 0.13, "Hf": 1.67, "Te": -0.55}, "charges_of_unlike_sites_e": {"Cu1": 0.1, "Cu2": 0.16}, "mean_basin_volumes_Å3": {"Cu": 16.5, "Hf": 15.1, "Te": 34.1}}, "structure": {"cell": {"a": 5.973, "c": 12.214}, "sites": [["Cu", "4c", 0, 0.5, 0], ["Cu", "4e", 0, 0, 0.2327], ["Hf", "2a", 0, 0, 0], ["Te", "8i", 0.2357, 0.2357, 0.3721]], "relaxed_in": "r²SCAN+rVV10", "starting_structure": "a calculated one from the Alexandria database"}, "ground_state": {"method": "r²SCAN+rVV10", "program": "our DFT code", "energy_above_hull_meV_per_atom": 54, "magnetic_order": "none"}, "run_times": {"this_property": ["Our DFT code, r²SCAN+rVV10 single point with Bader charges (9 atoms, 200 k-points): 40 s on 4 vCPUs (AMD EPYC)."]}}